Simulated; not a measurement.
{"formula": "ZnMn3O6", "space_group": "P2_1/c", "property": "magnetic ordering temperature, exchange couplings and magnons", "method": {"name": "r²SCAN+U (U = 1.7 eV on Mn) fit to collinear orders' energies, with a classical Monte Carlo", "program": "The DFT code and UppASD 6.0.2", "known_error": "On oxides and fluorides with a U it was mostly too low, and came within a quarter of the measured ordering temperature for 7 of 9 in our first test but only 1 of 11 in a second, where it gave 0.1 to 2 times the measured one, and it was far too high for a ferromagnetic iodide."}, "notes": ["The couplings are from the energies of collinear orders, with the relaxed crystal held. 25 runs were made, in cells of up to 40 atoms. The k-meshes have 24 to 48 points.", "The magnons are from linear spin-wave theory without anisotropy.", "The Curie–Weiss temperature is much rougher than an ordering temperature, and can have the wrong sign where couplings compete.", "A coupling's neighbours are the number of such pairs that an atom of its first site has, on average.", "With a U the couplings and magnons may still be too strong. Classical spins order too low, which can hide that in the temperature.", "An element's sites are numbered as they come in the structure.", "The remaining notes are on the crystal's structure and ground state.", "In our tests on oxides, the gap in r²SCAN with a U missed measured ones by 0.5 eV on average, and was about as often too wide as too narrow.", "r²SCAN+U can choose the wrong magnetic order, or give one to a crystal that really has none."], "caution": "Some of these results are doubtful; see the notes after them.", "values": {"neel_temperature_K": 97, "mean_field_temperature_K": 162, "curie_weiss_temperature_K": 25, "model_keeps_the_order": true, "magnon_bandwidth_meV": 42, "fastest_magnon_speed_km_per_s": 4.3, "slowest_magnon_speed_km_per_s": 2.3, "mean_spins_with_what_they_induce_μB": {"Mn1": 3.0, "Mn2": 4.0}, "chief_couplings": [{"pair": "Mn1–Mn2", "distance_Å": 2.87, "neighbours": 2, "spins": "opposed", "J_meV": -12.2}, {"pair": "Mn1–Mn2", "distance_Å": 3.06, "neighbours": 2, "spins": "parallel", "J_meV": 9.5}, {"pair": "Mn1–Mn2", "distance_Å": 3.33, "neighbours": 2, "spins": "parallel", "J_meV": 7.3}, {"pair": "Mn2–Mn2", "distance_Å": 3.54, "neighbours": 2, "spins": "opposed", "J_meV": -2.0}, {"pair": "Mn2–Mn2", "distance_Å": 3.65, "neighbours": 2, "spins": "parallel", "J_meV": 4.0}, {"pair": "Mn2–Mn2", "distance_Å": 4.85, "neighbours": 1, "spins": "parallel", "J_meV": -0.6}, {"pair": "Mn2–Mn2", "distance_Å": 5.11, "neighbours": 2, "spins": "opposed", "J_meV": 0.6}, {"pair": "Mn2–Mn2", "distance_Å": 5.25, "neighbours": 2, "spins": "parallel", "J_meV": -2.2}, {"pair": "Mn1–Mn1", "distance_Å": 4.88, "neighbours": 2, "spins": "opposed", "J_meV": 2.3}]}, "structure": {"cell": {"a": 4.879, "b": 5.068, "c": 9.366, "beta": 119.34}, "sites": [["Zn", "2a", 0, 0, 0], ["Mn", "2d", 0.5, 0, 0.5], ["Mn", "4e", 0.2154, 0.047, 0.7044], ["O", "4e", 0.1429, 0.1399, 0.3023], ["O", "4e", 0.2256, 0.6868, 0.0449], ["O", "4e", 0.4339, 0.2703, 0.6237]], "relaxed_in": "r²SCAN+U (U = 1.7 eV on Mn)", "starting_structure": "a calculated one from the Alexandria database"}, "ground_state": {"method": "r²SCAN+U", "program": "dft", "energy_above_hull_meV_per_atom": 90, "magnetic_order": "antiferromagnetic"}, "notes_on_the_results": {"notes": ["They are fitted to E = −Σ J e·e over pairs of unit vectors, so a positive J favours parallel spins. There are 16 couplings, out to 5.5 Å, which take in those of longer bonds. Of the couplings, 7 are too small to tell from none, and taken as none. The fit misses the energies by 0.41 meV per spin, where those energies span 38 meV per spin. So large a misfit could hide weak couplings that matter, so the results are rough.", "All of one atom's couplings add up to: Mn1 +53.6, Mn2 +34.5 meV. In such a sum each counts as positive where it favours this order. In the model, parallel spins lie 17 meV per spin above this order, with the structure held.", "In the model this order is stable against every small turn, so no spiral, canting or other order lies lower.", "With the same couplings, quantum spins that all had one S would have mean-field and Curie–Weiss temperatures (S + 1)/S times as large as these classical ones. But the model's moments differ in size, and if the real spins do too, no such factor holds.", "The remaining notes are on the crystal's structure and ground state.", "The crystal's relaxation moved far from the starting structure."]}, "run_times": {"this_property": ["r²SCAN+U single point, 22 runs (spin-polarised): from 9 s (40 atoms, 24 k-points) to 59 s (40 atoms, 36 k-points) on 16 vCPUs, summing to 8.4 min.", "r²SCAN+U single point, 2 runs (20 atoms, 48 k-points, spin-polarised): 28 to 33 s each on 4 vCPUs (Intel Xeon).", "UppASD, classical Heisenberg Monte Carlo temperature scan with the model's ground state and spin waves (12 spins and 64 couplings per cell, supercells of some thousands of spins): 22 s on 16 vCPUs (AMD EPYC).", "Together these used 2.4 vCPU-hours."]}}